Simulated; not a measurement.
{"formula": "Ga2Sn", "space_group": "Fd-3m", "property": "plasma frequency and Fermi velocity", "method": {"name": "r²SCAN", "program": "Our DFT code and BoltzTraP2 26.3.1", "known_error": "In our tests on 28 metals, its plasma frequencies missed the measured ones by 13% in the median and were mostly too high, most of all in the magnets Fe and FeSn, at 1.7 and 2.6 times the measured."}, "notes": ["BoltzTraP2 interpolated the bands from 364 irreducible k-points. The sums over the Fermi surface are at 300 K, without spin–orbit coupling. The plasma frequency is Drude's, unscreened. All electrons are taken to have one mean free path λ, which isn't calculated. Correlations that make electrons heavier are left out.", "The remaining notes are on the crystal's structure and ground state.", "r²SCAN puts grey tin, the reference for Sn, about 0.1 eV per atom too far below white tin, the metal (against the real difference in Mehl et al., arXiv:2010.07168). So a metal's formation energy can be about 0.1 eV too high for each Sn atom, as our fit to measured intermetallics also finds, with a wide scatter. That changes its energy above the hull only where elemental Sn is a competing phase."], "values": {"plasma_frequency_eV": 10.58, "rms_fermi_velocity_1e5_m_per_s": 14.3, "resistivity_times_mean_free_path_1e-16_ohm_m2": 6.47}, "structure": {"origin_choice": 2, "cell": {"a": 7.974}, "sites": [["Ga", "16c", 0, 0, 0], ["Sn", "8b", 0.375, 0.375, 0.375]], "relaxed_in": "r²SCAN", "starting_structure": "a calculated one from the Open Quantum Materials Database"}, "ground_state": {"method": "r²SCAN", "program": "our DFT code", "energy_above_hull_meV_per_atom": 216, "magnetic_order": "none"}, "repeats": [{"of": "a sum over the Fermi surface", "report": ["Fermi surface at 300 K, on the structure that our DFT code relaxed, by BoltzTraP2 on VASP's bands in r²SCAN without spin–orbit coupling.", "The plasma frequency is 10.56 eV in all directions. The root-mean-square velocity is 14.3 × 10⁵ m/s. On its own k-mesh and at 300 K, this sum has 0.44 states per eV and atom at the Fermi level.", "With one mean free path for all electrons, the resistivity times that path is 6.49 × 10⁻¹⁶ Ω m² in all directions.", "Each run chooses its own uniform k-mesh, which here has 12,167 points, so part of any difference from another run may be the mesh's."], "run_times": {"this_calculation": ["BoltzTraP2, band interpolation and Boltzmann transport, 4 runs (6 atoms, 9 bands): from 10 s (72 irreducible k-points) to 18 s (364 irreducible k-points) on 4 vCPUs, summing to 59 s."]}}], "notes_on_the_results": {"notes": ["On their own k-mesh, these sums have 0.44 states per eV and atom at the Fermi level."]}, "run_times": {"this_property": ["Our DFT code, r²SCAN single point with band energies, 3 runs (6 atoms, 7×7×7 k-mesh): from 11 s (bands at 29 k-points) to 13 s (bands at 145 k-points) on 4 vCPUs (Intel Xeon), summing to 37 s.", "Our DFT code, r²SCAN single point with band energies, 4 runs (6 atoms, 7×7×7 k-mesh): from 7 s (bands at 364 k-points) to 12 s (bands at 320 k-points) on 16 vCPUs (Intel Xeon), summing to 38 s.", "BoltzTraP2, band interpolation and Boltzmann transport, 4 runs (6 atoms, 9 bands): from 12 s (29 irreducible k-points) to 16 s (364 irreducible k-points) on 4 vCPUs (AMD EPYC), summing to 56 s.", "Together these used 16 vCPU-minutes."]}}